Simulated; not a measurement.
{"property": "binding of a point defect to a dislocation", "host": "InP", "host_structure": "zinc-blende", "dislocation": "perfect screw dislocation", "burgers_vector": "1/2⟨110⟩, 4.18 Å long", "line": "⟨110⟩", "form": "glide set, reconstructed with a double period, which in r²SCAN lies 0.01 eV/Å above the lowest form found", "defect": "Mg in place of In", "series": ["Substitutes for In, and its vacancy, at the perfect screw dislocation (glide set) in InP, by defect", "Mg in place of In at the dislocations of InP, by dislocation"], "definition": "The defect's energy in the perfect crystal less that at its best place found at the core, each over the same cell without it, so that a positive value means attraction. The defect is defined by the atoms added and removed, and may take any shape. The main value has the Fermi level at the middle of each method's own gap, and on each side the charge that HSE06 makes stable there, among those found. The cores' own bands keep their filling.", "cell": "A periodic cell of 576 atoms, 16.7 Å long along the line, has two straight dislocations of opposite sign. Each lies 20 Å from the nearest other, and the cell was strained to cancel its mean stress, except along the line. They were begun undissociated, and the cell is too small for widely split partials. One dislocation takes the defect.", "method": "Plane-wave PAW DFT in our DFT code, at 0 K, with no vibrations or spin–orbit coupling. Every run has a cutoff of 330 eV (the middle of its fade, and below the program's default for many elements) and Gaussian smearing of 0.01 eV. r²SCAN relaxed the structures, at its own lattice. The values in HSE06 and a dielectric-dependent r²SCAN hybrid (10.3% exact exchange, which is 1/ε∞ in r²SCAN) are single points on those. Each supercell's energy follows our DFT code's search for lower electronic states, magnetic ones included. The reference is a perfect supercell of 576 atoms with the same length along the line. Forces are under 0.02 eV/Å, at the k-point (¼, ¼, ¼). Charged cells have Kumagai and Oba's correction, with r²SCAN's static permittivity (a mean of 12.7), and the two cells are aligned by the potential at the atoms farthest from the cores. A charge counts only where our own test finds its carriers bound to the defect, and not spread through the cell or along a core. A carrier that only a hybrid's own relaxation would trap is missed.", "search": "At the core the learned potential PET-MAD made 64 relaxations, from unlike sites and from random leaps. At each charge of the main search another learned potential relaxed 44 starts. DFT relaxed 28 structures: the lowest of those and some sites picked for their strain or bonding, and at other charges its own lowest and some with a bond opened. The perfect crystal was searched likewise, with 3 in DFT.", "known_errors": "This kind of calculation missed its small check against measurements. In Si, r²SCAN binds neutral O 44% and neutral B 90% more strongly than measured, and neutral Au 53% more weakly, though measurements average over sites. A weaker check of sites, mostly against images of nitride alloys, passed with 9 of 10: in eight cases in GaN, AlN and diamond (four from one experiment) r²SCAN puts the solute on the observed side of the core, as its size alone would, and in GaN it picks the dislocation that gathers more Al, but not the one that gathers more Mg. Binding energies in other hosts, and the charge levels, are unchecked. In 15 repeats, a cell with 1.8 times the atoms changed r²SCAN's binding by 0.025 eV (3%) on average, and by up to 0.08 eV (20%) for a charged dopant in GaAs. In 5, a longer line changed it by 0.016 eV (1%) on average. In 29 random cases, two searches from different seeds, one twice as wide and neither with exchanges of atoms, gave main values within 0.05 eV in 25. For a vacancy and an interstitial in SiC they differed by 0.6 and 0.7 eV (19 and 66%). In 6 cases the energy at some charge differed by over 0.1 eV, so the other charges and the levels are less sure. On 67 bindings in 14 semiconductors, r²SCAN in VASP differed by 0.024 eV (2%) on average, and at most by 0.18 eV (43%), for Cu in InP. That leaves out five in which VASP ended in another spin state, and those in which it gave no value. In 58 tests of r²SCAN, PBEsol and RPBE on small cells, these settings gave forces within 0.5% of those at 600 eV with the default cores.", "charge": {"at_the_core": 1, "in_the_perfect_crystal": -1}, "binding_energy_eV": {"r²SCAN": 0.24, "HSE06": 0.56, "dielectric-dependent r²SCAN hybrid": 0.36}, "agreement": "All find attraction. They span 0.32 eV, or 83% of their mean size.", "by_charge": {"+3": {"r²SCAN at the core": "3 P at 2.44–2.47 Å, 0.0 μB, but not stable while the clean core is neutral, so the core itself may hold these carriers", "r²SCAN in the perfect crystal": "not calculated"}, "+2": {"r²SCAN at the core": "3 P at 2.44–2.48 Å, 1.0 μB, but not stable while the clean core is neutral, so the core itself may hold these carriers", "r²SCAN in the perfect crystal": "not calculated"}, "+1": {"r²SCAN at the core": "3 P at 2.44–2.45 Å, 0.0 μB", "r²SCAN in the perfect crystal": "leaves holes in a band"}, "0": {"r²SCAN at the core": "3 P at 2.45–2.47 Å, 1.0 μB", "r²SCAN in the perfect crystal": "leaves holes in a band"}, "−1": {"r²SCAN at the core": "4 P at 2.55–2.65 Å, 0.0 μB", "r²SCAN in the perfect crystal": "4 P at 2.53 Å, 0.0 μB", "binding_eV": {"r²SCAN": 0.29, "HSE06": 0.32}}}, "charge_levels": {"about": "Transitions between the charges that count, in eV above the perfect crystal's valence edge, so with no shallow, hydrogen-like ones. HSE06 has only the charges that r²SCAN makes stable, or nearly so, in or near its gap, at the core or in the crystal. The core's are given only within the window in which the clean core stays neutral, as judged by the clean array's bands and by opening a bond to trap two carriers.", "r²SCAN": {"crystal's_gap": 1.03, "in_the_perfect_crystal": "none found", "window": [0.25, 0.93], "at_the_core": {"+1/−1": 0.49}, "binding_eV_with_the_Fermi_level_at_the_window's_ends": [0.77, 0.29]}, "HSE06": {"crystal's_gap": 1.36, "in_the_perfect_crystal": "none found", "window": [0.55, 1.25], "at_the_core": {"+1/−1": 0.8}, "binding_eV_with_the_Fermi_level_at_the_window's_ends": [0.82, 0.32]}}, "by_place": {"about": "r²SCAN's binding at each unlike place that it relaxed, with the charge −1 there and in the perfect crystal.", "columns": ["x from the core's middle (Å)", "y", "the clean site's volume (% over the crystal's)", "nearest atoms", "binding (eV)"], "rows": [[2.5, 0.7, 5.9, "4 P at 2.55–2.65 Å", 0.29], [0.2, -2.7, 6.1, "4 P at 2.54–2.66 Å", 0.28], [-1.2, 0.7, 10.8, "4 P at 2.50–2.84 Å", 0.03], [10.0, -9.5, 0.1, "4 P at 2.52–2.53 Å", 0.01, "between the dislocations"], [-4.9, 0.8, -2.7, "4 P at 2.49–2.57 Å", -0.07], [-1.4, 1.0, 10.8, "3 P + 1 In at 2.47–3.05 Å", -0.19], [-1.4, 1.0, 11.0, "3 P + 1 In at 2.48–3.05 Å", -0.19]]}, "structures_in_r²SCAN": {"about": "Of the main states. Atoms are given in Å from the guest, with z along the line, and at the core y normal to {111}. The crystal's nearest neighbours are 2.56 Å apart. A Löwdin charge depends on its basis, and suits only a comparison of the two places.", "clean_core": {"period_ang": 8.35, "in_8.35_ang_of_line": {"rings_of_3_4_5_or_7_atoms": {"5": 4, "7": 8}, "atoms_without_their_four_usual_neighbours": {"In bonded to 1 In and 3 P": 2, "P bonded to 3 In and 1 P": 2}}, "shortest_and_longest_bonds_ang": {"In–P": [2.52, 2.69], "P–P": [2.26, 2.26], "In–In": [2.95, 2.95]}, "least_and_greatest_bond_angle_deg": [90, 128]}, "at_the_core": {"ang_from_the_core's_middle": 1.9, "clean_site's_Voronoi_volume_percent_over_the_crystal's": 10.8, "clean_site's_neighbours": {"In": 1, "P": 3}, "electron's_potential_energy_at_the_clean_site_over_the_far_atoms'_eV": 0.17, "nearest_atoms": "3 P at 2.44–2.45 Å", "ang_off_its_site": 1.1, "host_atoms_that_moved_over_0.3_bonds": 1, "Lowdin_charge_e": 1.42, "moment_added_to_the_cell_muB": 0.0, "charge_correction_eV": 0.06, "atoms": ["Mg 0.00 0.00 0.00", "P 0.35 2.42 0.02", "P -2.00 -1.09 0.90", "P 1.96 -1.33 -0.66", "In -3.22 -0.21 -1.26", "P 2.04 -1.35 -2.89", "In -0.90 3.27 -1.99", "In -0.92 3.21 2.12", "P -1.93 -1.03 -3.32", "In 4.13 -0.35 0.60", "In 2.77 3.13 -0.50", "In 1.82 -3.82 -0.06", "In -1.85 -3.61 1.40", "In 0.31 -0.10 -4.33", "P -3.28 2.34 -1.66", "In -3.28 -0.18 2.86", "P -0.60 -4.50 -0.61"]}, "in_the_perfect_crystal": {"nearest_atoms": "4 P at 2.53 Å", "ang_off_its_site": 0.01, "host_atoms_that_moved_over_0.3_bonds": 0, "Lowdin_charge_e": 1.43, "moment_added_to_the_cell_muB": 0.0, "charge_correction_eV": 0.05, "atoms": ["Mg 0.00 0.00 0.00", "P 1.19 -0.84 2.06", "P 1.19 -0.84 -2.06", "P -2.38 -0.84 0.00", "P 0.00 2.53 0.00", "In -2.42 -3.37 0.00", "In 0.03 -0.01 4.15", "In -3.60 -0.02 2.06", "In -3.60 -0.01 -2.06", "In 1.21 -3.37 2.10", "In 1.21 -3.37 -2.10", "In 0.03 -0.01 -4.15", "In -1.18 3.41 -2.05", "In -1.18 3.41 2.06", "In 3.58 -0.02 -2.10", "In 3.58 -0.01 2.10", "In 2.37 3.41 0.00"]}}, "run_times": ["r²SCAN relaxation of the host alone in the dipole's cell, with a search for lower electronic states, in our DFT code (576 atoms): 54 s on one H200.", "a search of a defect's sites and shapes, with the learned potential PET-MAD, 2 runs (576 atoms): 170 to 186 s each on 16 vCPUs (AMD EPYC, Intel Xeon).", "r²SCAN relaxation of the defect in the dipole's cell, with a search for lower electronic states, in our DFT code, 28 runs (576 atoms): 51 to 148 s each on one H100.", "relaxations with a learned potential, and not DFT, 8 runs (576 atoms): 3 to 15 s each on one shared H100.", "r²SCAN relaxation of the host after the guest has left, in the dipole's cell, with a search for lower electronic states, in our DFT code, 3 runs (576 atoms): 89 to 92 s each on one H100.", "HSE06 single point of the defect in the dipole's cell, with a search for lower electronic states, in our DFT code, 3 runs (576 atoms): 132 to 137 s each on one H100.", "HSE06 single point of the host alone in the dipole's cell, with a search for lower electronic states, in our DFT code (576 atoms): 109 s on one H200.", "r²SCAN relaxation of carriers that the clean core traps, in the dipole's cell, with a search for lower electronic states, in our DFT code, 3 runs (576 atoms): 59 to 450 s each on one H200.", "r²SCAN relaxation of carriers that the clean core traps, in the dipole's cell, with a search for lower electronic states, in our DFT code (576 atoms): 65 s on one H100.", "HSE06 single point of carriers that the clean core traps, in the dipole's cell, with a search for lower electronic states, in our DFT code, 2 runs (576 atoms): 107 to 114 s each on one H200.", "dielectric-dependent r²SCAN hybrid single point of the defect in the dipole's cell, with a search for lower electronic states, in our DFT code (576 atoms): 181 s on one H100.", "dielectric-dependent r²SCAN hybrid single point of the host alone in the dipole's cell, with a search for lower electronic states, in our DFT code (576 atoms): 151 s on one H100.", "r²SCAN relaxation of the host alone in the perfect supercell, with a search for lower electronic states, in our DFT code (576 atoms): 46 s on one H100.", "r²SCAN relaxation of the defect in the perfect supercell, with a search for lower electronic states, in our DFT code, 3 runs (576 atoms): 54 to 100 s each on one H100.", "HSE06 single point of the defect in the perfect supercell, with a search for lower electronic states, in our DFT code (576 atoms): 132 s on one H100.", "HSE06 single point of the host alone in the perfect supercell, with a search for lower electronic states, in our DFT code (576 atoms): 111 s on one H200.", "dielectric-dependent r²SCAN hybrid single point of the defect in the perfect supercell, with a search for lower electronic states, in our DFT code (576 atoms): 166 s on one H100.", "dielectric-dependent r²SCAN hybrid single point of the host alone in the perfect supercell, with a search for lower electronic states, in our DFT code (576 atoms): 148 s on one H200."]}